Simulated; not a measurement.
{"formula": "HfGeSe4", "space_group": "Cmc2_1", "property": "band gap", "method": {"name": "HSE06, without phonons or spin–orbit coupling, but for the values that name the coupling", "program": "dft", "known_error": "In our tests on 150 semiconductors to which it gave 1 to 4 eV, HSE06 missed the measured gap by 0.3 eV on average, and was up to about 1 eV too narrow in ionic ones."}, "notes": ["The change that spin–orbit coupling makes to the gap is from HSE06 made self-consistent with it.", "Coordinates of k are in the reciprocal axes of the conventional cell."], "structure": {"cell": {"a": 3.718, "b": 15.115, "c": 10.38}, "sites": [["Hf", "4a", 0, 0.1521, 0], ["Ge", "4a", 0, 0.2776, 0.2006], ["Se", "4a", 0, 0.1173, 0.7328], ["Se", "4a", 0, 0.2261, 0.4256], ["Se", "4a", 0, 0.4032, 0.6777], ["Se", "4a", 0, 0.4791, 0.4787]], "relaxed_in": "r²SCAN+rVV10", "starting_structure": "a calculated one from the Alexandria database"}, "values": {"band_gap_eV": 1.17, "gap_type": "indirect", "valence_top_at": "zone-boundary point k = (0, 1, 0)", "conduction_bottom_at": "zone-boundary point k = (0, 0, 0.5)", "least_direct_gap_eV": 1.21, "least_direct_gap_at": "zone-boundary point k = (0, 1, 0)", "band_gap_with_spin_orbit_eV": 1.15, "least_direct_gap_with_spin_orbit_eV": 1.19}, "ground_state": {"method": "r²SCAN+rVV10", "program": "dft", "energy_above_hull_meV_per_atom": 47, "band_gap_eV": 0.8, "band_gap_with_spin_orbit_eV": 0.78, "magnetic_order": "none"}, "run_times": {"this_property": ["HSE06 single point with band energies, 2 runs (12 atoms): 27 s (20 k-points, bands at 1 k-point) and 53 s (81 k-points, bands at 4 k-points) on 16 vCPUs (AMD EPYC).", "HSE06+SOC single point with band energies (12 atoms, 20 k-points, bands at 1 k-point): 1.9 min on 32 vCPUs (AMD EPYC).", "Together these used 82 vCPU-minutes."]}}